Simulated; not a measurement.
{"formula": "Sr6N3HI2", "space_group": "P-3m1", "property": "relaxed structure and formation energy", "method": {"name": "r²SCAN+rVV10", "program": "dft"}, "notes": ["A learned potential took the relaxation's first steps, and DFT finished it. No distortion of lower symmetry was looked for, except any that an order of spins or orbitals brings, so the crystal may be unstable against one.", "The values with spin–orbit coupling rest on a further run, with no atom moved. All the others leave it out.", "The hull is built from a list of measured and predicted phases of these elements, in the same method. Most of those were relaxed by a learned potential and then loosely by DFT, which in a few left the potential's cell as it was.", "A label such as Sr1 counts that element's sites, in the structure's order.", "Our list of phases has no other structure of this formula, so none was compared.", "The gap in r²SCAN+rVV10 is typically 20 to 30% too narrow, by our tests."], "structure": {"cell": {"a": 3.937, "c": 21.612}, "sites": [["Sr", "2c", 0, 0, 0.2978], ["Sr", "2d", "1/3", "2/3", 0.0612], ["Sr", "2d", "1/3", "2/3", 0.5797], ["N", "1a", 0, 0, 0], ["N", "2d", "1/3", "2/3", 0.3589], ["H", "1b", 0, 0, 0.5], ["I", "2d", "1/3", "2/3", 0.8205]], "relaxed_in": "r²SCAN+rVV10", "before_relaxation": {"source": "a calculated one, made by putting other elements into a structure from the Materials Project or the Crystallography Open Database and relaxing it with the learned potential PET-OMat", "space_group": "P-3m1", "cell": {"a": 3.972, "c": 21.985}, "sites": [["Sr", "2c", 0, 0, 0.2976], ["Sr", "2d", "1/3", "2/3", 0.0608], ["Sr", "2d", "1/3", "2/3", 0.581], ["N", "1a", 0, 0, 0], ["N", "2d", "1/3", "2/3", 0.358], ["H", "1b", 0, 0, 0.5], ["I", "2d", "1/3", "2/3", 0.8209]]}}, "values": {"formation_energy_eV_per_atom": -1.161, "energy_above_hull_meV_per_atom": 9, "cohesive_energy_eV_per_atom": 3.77, "band_gap_eV": 2.23, "gap_is_direct": true, "least_direct_gap_eV": 2.23, "density_g_per_cm3": 4.71, "volume_Å3_per_atom": 24.17, "magnetic_order": "none", "formation_energy_with_spin_orbit_eV_per_atom": -1.156, "band_gap_with_spin_orbit_eV": 2.22, "least_direct_gap_with_spin_orbit_eV": 2.22, "dimensions_of_bonding": 3, "is_polar": false, "nearest_neighbours_Å": {"Sr–N": 2.63, "Sr–H": 2.85, "Sr–I": 3.42}, "neighbours": {"Sr1 and Sr2": "3 N at 2.63 Å and 3 I at 3.42 Å [SrN₃I₃ octahedron, angles 70 to 97°]", "Sr3": "3 N at 2.63 Å and 3 H at 2.85 Å [SrN₃H₃ octahedron, uneven bonds, angles 87 to 97°]", "N1 and N2": "6 Sr at 2.63 Å", "H": "6 Sr at 2.85 Å", "I": "6 Sr at 3.42 Å"}, "shortest_distances_of_other_pairs_Å": {"Sr–Sr": 3.49}, "lowest_mixture_of_other_formulas": [{"formula": "Sr2NI", "space_group": "R-3m", "share_of_atoms": 0.667, "formation_energy_eV_per_atom": -1.35, "structure_is_from": "the Materials Project"}, {"formula": "Sr2NH", "space_group": "R-3m", "share_of_atoms": 0.333, "formation_energy_eV_per_atom": -0.81, "structure_is_from": "the Materials Project"}], "energy_above_that_mixture_meV_per_atom": 9}, "notes_on_the_results": {"notes": ["Through their 3 N and 3 I, Sr1 and Sr2 each share edges with 12 Sr, and corners with 6 Sr (Sr–N/I–Sr 180°). Through its 3 N and 3 H, Sr3 shares edges with 12 Sr, and corners with 6 Sr (Sr–N/H–Sr 180°).", "The formation energy is relative to fcc Sr (ferromagnetic in r²SCAN+rVV10, unlike the real metal; the moments lower that metal by about 8 meV per Sr atom), N₂ molecules, H₂ molecules and solid I₂.", "No moments survive from a start with parallel spins.", "The band gap is direct, at L. The valence bands are as high at M, to within 0.01 eV."], "on_the_method": {"known_error": "On compounds with a large volume per atom in our tests, it missed measured formation enthalpies by 0.06 eV per atom and volumes by 1.7% on average. Its competing phases and elements may have used any of our builds. Put on one zero, their energies agreed within 0.13 meV per atom in nine of ten, but about one magnetic run in fifty ended in another state."}}, "run_times": {"relaxation_and_ground_state": ["r²SCAN+rVV10 single point, 2 runs (12 atoms): 4 s (25 k-points) and 8 s (36 k-points, spin-polarised) on 4 vCPUs (AMD EPYC).", "r²SCAN+rVV10 relaxation (12 atoms, 36 k-points, 6 steps): 9 s on 4 vCPUs (AMD EPYC).", "r²SCAN+rVV10 relaxation (12 atoms, 200 k-points, 2 steps): 7 s on 16 vCPUs (Intel Xeon).", "r²SCAN+rVV10 single point with band energies (12 atoms, 36 k-points, bands at 50 k-points): 5 s on 16 vCPUs (Intel Xeon).", "r²SCAN+rVV10 single point with band energies, 2 runs (12 atoms, 36 k-points): 9 s (bands at 37 k-points) and 16 s (bands at 12 k-points) on 4 vCPUs.", "r²SCAN+rVV10+SOC single point with band energies (12 atoms, 25 k-points, bands at 9 k-points): 6 s on 16 vCPUs (Intel Xeon).", "Together these used 7.9 vCPU-minutes."]}}